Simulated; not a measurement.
{"series": "cyclo[C(CH2)CCHCHCH]* → cyclo[C(CH2)CCCHCH]* + H*, on the clean faces of conductors", "what_changes": "the face", "about": "These values are gathered from the members' own records, and the series may have further members that aren't given here. A pair of members is compared in the methods that have both. The methods disagree on it if two put it in opposite orders, each by more than any stated margin, and it's otherwise too close to tell if one is within that margin. Signs are counted likewise. A percentage is null where the mean size is within the margin. Agreement between methods doesn't show that they're right.", "quantities": [{"quantity": "the reaction's energy, in eV", "methods_and_checks": ["Plane-wave PAW DFT. rev-vdW-DF2 made the structures and vibrations, from starts that learned potentials proposed, and r²SCAN+rVV10, optB88-vdW and RPBE are single points on those structures. optB88-vdW is close kin to rev-vdW-DF2, so their agreement shows little, and RPBE has no dispersion, so it binds large fragments too weakly. A star marks what is adsorbed. Each fragment is alone in its cell on a clean face, where a film that grows is crowded and rough. Energies are electronic, with no zero-point energy unless they say so. Against 9 binding energies of H, O and small molecules on Ru, Rh and Ir, derived from measurements, the mean absolute error was 0.33 eV (29% of the mean size) in rev-vdW-DF2, 0.49 (43%) in r²SCAN+rVV10, 0.33 (29%) in optB88-vdW and 0.29 (25%) in RPBE. In rev-vdW-DF2, all of them were too strong. RPBE's error is mostly that of NH₃ and two alkanes, which it binds too weakly or not at all. In rev-vdW-DF2, 7 differences between them of over 0.2 eV (0.61 on average) were 25% off, and 100% had the right sign. So rev-vdW-DF2 missed our pass mark (0.2 eV and 25%, with differences under 50% off and 85% right in sign). Trends between faces are barely tested. No measured case had a halogen, a precursor or a large ligand, or was on Mo or a compound."], "members": [{"member": "D0₂₃-ZrAl₃(110)", "rev-vdW-DF2": -0.23, "r²SCAN+rVV10": -0.24, "optB88-vdW": -0.2, "RPBE": -0.11}, {"member": "ScSi(010)", "rev-vdW-DF2": 0.16, "r²SCAN+rVV10": 0.16, "optB88-vdW": 0.2, "RPBE": 0.39}], "agreement": {"margin": 0.05, "all methods but RPBE": {"on_each_member's_sign": {"agree": 2, "disagree": 0}, "on_each_pair's_order": {"agree": 1, "disagree": 0}}, "all methods": {"on_each_member's_sign": {"agree": 2, "disagree": 0}, "on_each_pair's_order": {"agree": 1, "disagree": 0}}, "r²SCAN+rVV10 against rev-vdW-DF2": {"on_each_member's_sign": {"agree": 2, "disagree": 0}, "on_each_pair's_order": {"agree": 1, "disagree": 0}, "mean_difference": -0.005, "mean_absolute_difference_as_percent_of_the_mean_size": 2.6, "mean_absolute_difference_in_changes_between_members_as_percent_of_their_mean_size": 2.6}, "optB88-vdW against rev-vdW-DF2": {"on_each_member's_sign": {"agree": 2, "disagree": 0}, "on_each_pair's_order": {"agree": 1, "disagree": 0}, "mean_difference": 0.035, "mean_absolute_difference_as_percent_of_the_mean_size": 17.9, "mean_absolute_difference_in_changes_between_members_as_percent_of_their_mean_size": 2.6}, "RPBE against rev-vdW-DF2": {"on_each_member's_sign": {"agree": 2, "disagree": 0}, "on_each_pair's_order": {"agree": 1, "disagree": 0}, "mean_difference": 0.175, "mean_absolute_difference_as_percent_of_the_mean_size": 89.7, "mean_absolute_difference_in_changes_between_members_as_percent_of_their_mean_size": 28.2}}}, {"quantity": "the barrier, as the rise from the reactants to the highest of them, the top and the products, in eV", "methods_and_checks": ["Plane-wave PAW DFT. rev-vdW-DF2 made the structures and vibrations, from starts that learned potentials proposed, and r²SCAN+rVV10, optB88-vdW and RPBE are single points on those structures. optB88-vdW is close kin to rev-vdW-DF2, so their agreement shows little, and RPBE has no dispersion, so it binds large fragments too weakly. A star marks what is adsorbed. Each fragment is alone in its cell on a clean face, where a film that grows is crowded and rough. Energies are electronic, with no zero-point energy unless they say so. Against 15 barriers of small molecules on Ru, Rh, Ir and NiAl, derived from measurements (three are those of functionals that match molecular beams, one of them RPBE), the mean absolute error was 0.41 eV (46% of the mean size) in rev-vdW-DF2, 0.50 (55%) in r²SCAN+rVV10, 0.35 (39%) in optB88-vdW and 0.16 (18%) in RPBE. On average rev-vdW-DF2 put the 7 from the gas 0.56 eV (77%) too low, the 5 splittings on the surface 0.29 eV (31%) too low and the 3 recombinations 0.28 eV (22%) too high. In rev-vdW-DF2, 29 differences between them of over 0.2 eV (0.87 on average) were 58% off, and 86% had the right sign. So rev-vdW-DF2 missed our pass mark (0.2 eV and 25%, with differences under 50% off and 85% right in sign). RPBE met it. Trends between faces are barely tested. No measured case had a halogen, a precursor or a large ligand, or was on Mo or a silicide."], "members": [{"member": "D0₂₃-ZrAl₃(110)", "rev-vdW-DF2": 1.2, "r²SCAN+rVV10": 1.25, "optB88-vdW": 1.29, "RPBE": 1.34}, {"member": "ScSi(010)", "rev-vdW-DF2": 1.44, "r²SCAN+rVV10": 1.51, "optB88-vdW": 1.54, "RPBE": 1.66}], "agreement": {"margin": 0.05, "all methods but RPBE": {"on_each_member's_sign": {"agree": 2, "disagree": 0}, "on_each_pair's_order": {"agree": 1, "disagree": 0}}, "all methods": {"on_each_member's_sign": {"agree": 2, "disagree": 0}, "on_each_pair's_order": {"agree": 1, "disagree": 0}}, "r²SCAN+rVV10 against rev-vdW-DF2": {"on_each_member's_sign": {"agree": 2, "disagree": 0}, "on_each_pair's_order": {"agree": 1, "disagree": 0}, "mean_difference": 0.06, "mean_absolute_difference_as_percent_of_the_mean_size": 4.5, "mean_absolute_difference_in_changes_between_members_as_percent_of_their_mean_size": 8.3}, "optB88-vdW against rev-vdW-DF2": {"on_each_member's_sign": {"agree": 2, "disagree": 0}, "on_each_pair's_order": {"agree": 1, "disagree": 0}, "mean_difference": 0.095, "mean_absolute_difference_as_percent_of_the_mean_size": 7.2, "mean_absolute_difference_in_changes_between_members_as_percent_of_their_mean_size": 4.2}, "RPBE against rev-vdW-DF2": {"on_each_member's_sign": {"agree": 2, "disagree": 0}, "on_each_pair's_order": {"agree": 1, "disagree": 0}, "mean_difference": 0.18, "mean_absolute_difference_as_percent_of_the_mean_size": 13.6, "mean_absolute_difference_in_changes_between_members_as_percent_of_their_mean_size": 33.3}}}]}